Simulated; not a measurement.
{"formula": "Zr2ZnGa", "space_group": "P4/mmm", "property": "orbital make-up of the electronic states", "method": {"name": "r²SCAN, with Löwdin's projections of the states", "program": "our DFT code", "known_error": "In our tests on 61 crystals, our DFT code and VASP agreed within 0.05 eV on a centre and 1 point on a share nine times in ten, but another choice of orbitals often changes a share by 10 to 60% of itself, and typically moves a centre by 0.1 eV, or by 0.3 for an early metal's d and 0.7 for a metal's p."}, "notes": ["Our DFT code projects the states on free atoms' orbitals, made orthogonal by Löwdin's method, and our own script averages over energy, so counts and shares are approximate.", "A shell's centre is the mean energy of the middle 80% of its filled states, over all its element's atoms, and its marks are the means around their 10% and 90% points. Its count includes its share of the bonds, so a formally empty shell has one too.", "In our tests against measurement (in arXiv:1505.05245 and arXiv:2007.11150), r²SCAN put the d states of Zn and Cd 1.6 to 3.2 eV too high.", "Energies are from the Fermi level, and states are counted down to −17 eV. A shell may have gaps between its marks, so its centre is a mean and needn't be a level. Weight in a distant band can pull a mark far out, and the centre too.", "Densities of states are of both spins, and are converged to about 5%, except beside narrow peaks and in dips. Those at the Fermi level are averaged over about 0.1 eV, so beside a steep edge they take in its tail.", "The rest of the states lies in shells that aren't named, such as most elements' outer s, or in no orbital, as between the atoms. Most metals' empty p shells aren't projected on, so their neighbours' counts and shares take in part of that weight."], "structure": {"cell": {"a": 4.355, "c": 3.898}, "sites": [["Zr", "2e", 0, 0.5, 0.5], ["Zn", "1a", 0, 0, 0], ["Ga", "1c", 0.5, 0.5, 0]], "relaxed_in": "r²SCAN", "starting_structure": "a calculated one from the Alexandria database"}, "values": {"filled_shells": {"Zr 4d": {"electrons_per_atom": 3.3, "centre_eV": -1.79, "lower_mark_eV": -5.3, "upper_mark_eV": -0.3}, "Zn 3d": {"electrons_per_atom": 9.9, "centre_eV": -7.32, "lower_mark_eV": -7.5, "upper_mark_eV": -7.1}, "Ga 4s": {"electrons_per_atom": 1.2, "centre_eV": -6.8, "lower_mark_eV": -8.1, "upper_mark_eV": -4.1}, "Ga 4p": {"electrons_per_atom": 2.6, "centre_eV": -2.53, "lower_mark_eV": -5.5, "upper_mark_eV": -0.8}}, "states_at_the_fermi_level_per_eV_per_atom": 0.77, "mean_states_per_eV_per_atom_in_ranges_from_the_fermi_level": {"−1.5 to 0 eV": 0.73, "−0.3 to 0 eV": 0.62, "0 to 0.3 eV": 0.64, "0 to 1.5 eV": 0.52}, "shares_at_the_fermi_level_percent": {"Zr 4d": 79, "Ga 4p": 9, "Ga 4s": 1, "the rest": 11}, "states_at_the_fermi_level_per_eV_per_atom_of_its_element": {"Zr 4d": 1.21, "Zn 3d": 0.012, "Ga 4s": 0.017, "Ga 4p": 0.27}}, "ground_state": {"method": "r²SCAN", "program": "our DFT code", "energy_above_hull_meV_per_atom": 78, "magnetic_order": "none"}, "notes_on_the_results": {"notes": ["Within 1.5 eV of the Fermi level the density of states, per eV and atom and averaged over about 0.1 eV, is highest (1.13) at −0.90 eV. It stays above half of that from −2.68 to −0.33 eV, which reaches beyond those 1.5 eV. Within 1.5 eV of the Fermi level it is lowest (0.41) at +0.90 eV."]}, "run_times": {"this_property": ["Our DFT code, r²SCAN single point with density of states (4 atoms, 576 k-points, 3,825-point k-mesh for the density of states): 31 s on 4 vCPUs (Intel Xeon)."]}}